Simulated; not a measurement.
{"material": "amorphous SiO₂/largely crystalline HfO₂ with an oxide layer of 75% Al and 25% Po", "family": "dipole layers between amorphous silica and largely crystalline hafnia", "design": {"dopant": "Po", "codopant": "Al", "share": 75}, "added_cations_1e14_per_cm2": {"Al": 5.44, "Po": 1.81}, "method": "Learned potentials made this structure. NEP89 quenched the two films, and PET-MAD relaxed them, and then, with every mass set to 25 u, melted the middle of the stack at 5000 K, held it at 3200 K for 4.5 ps, cooled it to 1400 K in 9 ps and then to 100 K, and relaxed it. r²SCAN at 500 eV (PAW, Γ point, dipole correction) then relaxed it for up to 12 steps, towards 0.12 eV/Å. Atoms tagged 0 stayed where the potentials put them, and those tagged 2 moved as one body. The undoped stacks' and crystalline oxides' values were calculated beforehand in the DFT code, with the same PAW files. A threshold shift is the vacuum step of a blank, which is the same stack with a layer of HfO₂, less this stack's.", "check_against_measurements": "This method missed its check: for six elements, differences between mean shifts were 0.32 V off, where 0.25 was allowed and predicting no change gives 0.44. That supports a large change's direction, and not its size. The other quantities are unchecked. Measured with Al alone, in other stacks: +40 mV for each 10¹⁴/cm² (Suarez-Segovia et al., IEEE Electron Device Letters), and +0.12 V for 0.56 nm of its oxide (Zheng et al., IEEE Transactions on Electron Devices, 2022). No measured shift was compared for Po.", "limits": "There is no silicon channel, gate metal or fixed charge, and the layer was put at the interface by hand. The potentials have no explicit long-range electrostatics. PET-MAD's energies favour large dipoles more than r²SCAN's do, so it probably exaggerates differences between layers. The slab's free faces can set its gap. The melt's height is fixed by an assumed volume for each oxide, which the added thickness mostly repeats.", "note": "This is one small glass. Its step scatters from glass to glass by 0.6 to 1.2 V, depending on the layer, so only the mean of many is a prediction. A state's shares are as the DFT code divides it among the atoms, and another division would give other shares.", "zero_of_the_shifts": "The blank only adds HfO₂ to HfO₂, which should shift nothing, yet its vacuum step lies 0.26 ± 0.05 V from that of the stack with no layer, for an unknown cause. So the zero of these shifts is unsure by about that much, and those from the blank were mostly more negative than the measured ones.", "threshold_shift_of_all_cells_V": {"mean": -0.368, "standard_error": 0.079, "cells": 126, "mean_from_the_stack_with_no_layer": -0.106}, "r2SCAN": {"vacuum_step_hafnia_less_silica_eV": -0.15, "slab_gap_eV": 1.755, "highest_filled_state_shares": {"O": 0.96, "Si": 0.0, "Hf": 0.04, "Al": 0.0, "Po": 0.0}, "lowest_empty_state_shares": {"O": 0.46, "Si": 0.03, "Hf": 0.01, "Al": 0.0, "Po": 0.5}, "threshold_shift_V": -1.409, "largest_force_left_eV_per_angstrom": 0.09, "dopants": {"Al": {"effective_coordination_number": 4.04, "oxygen_bond_angstrom": 1.782, "share_of_its_oxygens_on_Si": 0.55, "share_of_its_oxygens_on_Hf": 0.55}, "Po": {"effective_coordination_number": 2.92, "oxygen_bond_angstrom": 2.033, "share_of_its_oxygens_on_Si": 0.5, "share_of_its_oxygens_on_Hf": 0.5}}, "Si_O_Si_bridges": 38, "oxygens_on_one_Si": 19, "O_O_bonds": 0}, "structure_from_the_learned_potentials": {"cell_angstrom": [10.5, 10.5, 29.0], "elements": "O O Si O O O O Si Si O O Si O O O Si O O Si Si Si O O Si O O O Si O O Si Si O O O O O Si Si O O O Si Si O O Si O O Si O O O O O O O O O Si O Si Si O O O O Si Si O O Si O Hf O Hf O Hf Hf O O Hf Hf O O O O Hf O O O O O O O Hf O Hf O Hf O Hf O O Hf O O Hf O O O Hf O Hf O O O O O Hf O O O Hf O O O O Hf Hf O Hf Hf Hf O O O Hf O O O O O Hf Al O Po O O Al O Al O O O Al O O Al O O Al O O Po", "tags": "011101000101001110010010000011001100010010101110111010100001101011110111112211121121222211222112111112122111222222221111121112121221121222211222111111111111111111111", "positions_angstrom": [[2.293, 9.936, 7.312], [8.2, 0.427, 9.602], [1.178, 5.481, 16.572], [2.949, 5.722, 10.812], [10.026, 10.475, 7.517], [9.355, 10.134, 11.853], [7.614, 9.796, 6.208], [3.198, 8.731, 6.717], [0.568, 2.601, 8.785], [3.206, 1.4, 12.63], [9.346, 1.275, 5.42], [2.833, 0.852, 14.136], [1.461, 1.271, 8.793], [9.196, 4.045, 5.552], [5.415, 2.844, 12.258], [6.594, 6.192, 9.88], [9.416, 7.25, 12.101], [6.15, 9.936, 8.364], [1.002, 10.329, 8.211], [6.541, 3.843, 11.667], [3.392, 6.002, 7.594], [3.493, 7.612, 7.87], [6.94, 4.895, 12.844], [0.441, 7.893, 5.917], [5.853, 1.203, 6.402], [0.282, 7.858, 7.559], [1.754, 5.787, 7.66], [6.083, 5.442, 6.859], [8.192, 6.082, 10.09], [5.907, 10.499, 10.854], [0.398, 6.431, 8.369], [9.341, 2.633, 6.341], [5.98, 4.792, 10.493], [3.465, 3.058, 10.573], [2.081, 8.043, 5.645], [0.166, 2.857, 7.243], [4.703, 9.292, 6.236], [2.906, 4.389, 9.864], [6.062, 10.117, 6.747], [10.09, 9.16, 5.336], [3.151, 4.043, 12.999], [6.029, 2.026, 8.863], [4.092, 4.82, 16.964], [9.2, 10.286, 6.112], [0.321, 9.848, 9.69], [1.378, 3.873, 9.382], [9.286, 2.2, 14.491], [9.614, 5.577, 7.773], [9.901, 2.452, 12.965], [3.793, 2.812, 12.126], [10.081, 2.089, 10.255], [6.267, 6.156, 8.302], [4.414, 3.845, 18.259], [4.55, 5.86, 6.392], [1.573, 10.353, 14.168], [10.116, 6.56, 5.405], [7.469, 5.895, 6.086], [5.995, 3.833, 6.863], [8.076, 2.392, 7.32], [6.552, 0.535, 9.5], [4.214, 0.166, 14.753], [9.087, 5.544, 6.197], [9.438, 3.09, 11.55], [3.85, 4.76, 8.563], [8.461, 5.371, 15.047], [2.444, 2.12, 15.038], [6.01, 7.5, 10.575], [9.587, 0.172, 10.385], [6.465, 2.39, 7.345], [7.85, 2.969, 11.26], [0.271, 6.576, 9.942], [9.54, 6.161, 10.965], [6.338, 4.383, 19.949], [8.754, 8.76, 18.838], [4.559, 0.531, 21.655], [8.051, 1.792, 23.234], [2.808, 9.954, 19.83], [1.11, 3.839, 19.46], [5.549, 8.729, 14.566], [6.297, 2.944, 23.662], [5.38, 5.78, 17.25], [6.033, 7.728, 17.682], [9.797, 4.378, 22.131], [9.645, 8.464, 14.454], [4.559, 5.78, 21.649], [9.804, 0.502, 23.608], [1.048, 0.536, 21.65], [4.553, 7.04, 23.231], [7.692, 2.619, 14.334], [0.013, 2.179, 18.72], [9.807, 8.193, 23.66], [8.055, 8.508, 21.847], [4.556, 8.507, 21.842], [4.646, 8.596, 16.417], [6.373, 6.819, 19.575], [4.552, 1.793, 23.234], [1.234, 10.198, 17.6], [4.669, 5.66, 19.54], [6.882, 7.702, 15.62], [6.546, 2.917, 18.23], [5.736, 2.379, 16.502], [1.049, 1.793, 23.232], [4.067, 7.562, 18.737], [1.048, 3.26, 21.841], [1.05, 7.044, 23.227], [8.042, 6.962, 17.705], [6.549, 10.338, 15.714], [0.537, 9.54, 15.639], [6.308, 0.502, 23.605], [4.551, 3.254, 21.839], [2.801, 5.751, 23.593], [9.804, 9.63, 22.134], [8.047, 5.786, 21.65], [2.8, 4.374, 22.128], [8.049, 3.259, 21.843], [1.043, 5.784, 21.647], [9.176, 9.341, 16.897], [2.799, 4.778, 20.062], [8.21, 4.131, 17.99], [8.84, 7.119, 15.823], [4.132, 0.336, 17.674], [2.801, 8.19, 23.659], [2.39, 2.124, 19.643], [4.093, 1.097, 19.591], [9.826, 4.462, 20.078], [6.302, 5.751, 23.607], [9.399, 7.201, 19.785], [6.301, 8.192, 23.664], [3.081, 8.987, 17.656], [6.307, 9.626, 22.136], [8.059, 0.535, 21.652], [0.954, 0.548, 19.399], [8.159, 5.687, 19.461], [6.3, 4.377, 22.133], [9.944, 2.988, 15.702], [9.799, 2.944, 23.66], [2.801, 0.501, 23.601], [8.053, 7.04, 23.235], [2.8, 2.942, 23.659], [6.882, 9.292, 18.647], [9.891, 9.955, 19.967], [1.054, 8.51, 21.837], [9.798, 5.752, 23.603], [2.804, 9.626, 22.134], [9.505, 2.97, 17.411], [9.916, 4.62, 11.43], [3.41, 6.682, 12.737], [2.054, 8.4, 16.061], [4.894, 6.636, 14.1], [5.872, 8.906, 11.571], [0.553, 4.345, 17.599], [2.612, 3.789, 14.663], [1.424, 4.975, 15.068], [5.969, 1.592, 19.502], [9.304, 0.626, 14.973], [8.146, 0.268, 16.321], [8.181, 1.646, 17.43], [2.691, 5.643, 17.258], [5.114, 0.787, 16.198], [4.381, 8.596, 12.557], [0.147, 6.716, 16.629], [8.863, 8.738, 12.845], [4.074, 4.233, 15.503], [7.029, 8.859, 12.98], [6.737, 4.367, 14.802]]}, "structure_after_r2SCAN": {"cell_angstrom": [10.5, 10.5, 29.0], "elements": "O O Si O O O O Si Si O O Si O O O Si O O Si Si Si O O Si O O O Si O O Si Si O O O O O Si Si O O O Si Si O O Si O O Si O O O O O O O O O Si O Si Si O O O O Si Si O O Si O Hf O Hf O Hf Hf O O Hf Hf O O O O Hf O O O O O O O Hf O Hf O Hf O Hf O O Hf O O Hf O O O Hf O Hf O O O O O Hf O O O Hf O O O O Hf Hf O Hf Hf Hf O O O Hf O O O O O Hf Al O Po O O Al O Al O O O Al O O Al O O Al O O Po", "tags": "011101000101001110010010000011001100010010101110111010100001101011110111112211121121222211222112111112122111222222221111121112121221121222211222111111111111111111111", "positions_angstrom": [[2.293, 9.936, 7.312], [8.191, 0.41, 9.58], [1.206, 5.351, 16.414], [2.998, 5.682, 10.822], [10.026, 10.475, 7.517], [9.351, 10.11, 11.816], [7.614, 9.796, 6.208], [3.198, 8.731, 6.717], [0.568, 2.601, 8.785], [3.236, 1.217, 12.468], [9.346, 1.275, 5.42], [2.848, 0.696, 13.979], [1.461, 1.271, 8.793], [9.196, 4.045, 5.552], [5.408, 2.734, 12.164], [6.591, 6.138, 9.876], [9.334, 7.219, 12.023], [6.15, 9.936, 8.364], [1.002, 10.329, 8.211], [6.508, 3.789, 11.636], [3.392, 6.002, 7.594], [3.493, 7.612, 7.87], [6.882, 4.807, 12.836], [0.441, 7.893, 5.917], [5.853, 1.203, 6.402], [0.282, 7.858, 7.559], [1.754, 5.787, 7.66], [6.083, 5.442, 6.859], [8.187, 5.966, 10.042], [5.884, 10.489, 10.834], [0.398, 6.431, 8.369], [9.341, 2.633, 6.341], [5.95, 4.75, 10.466], [3.488, 2.967, 10.45], [2.081, 8.043, 5.645], [0.166, 2.857, 7.243], [4.703, 9.292, 6.236], [2.922, 4.352, 9.862], [6.062, 10.117, 6.747], [10.09, 9.16, 5.336], [3.079, 3.854, 12.844], [6.029, 2.026, 8.863], [4.122, 4.648, 16.77], [9.2, 10.286, 6.112], [0.325, 9.828, 9.674], [1.378, 3.871, 9.384], [9.292, 2.062, 14.367], [9.614, 5.577, 7.773], [9.918, 2.359, 12.854], [3.788, 2.663, 12.004], [10.058, 2.09, 10.183], [6.267, 6.156, 8.302], [4.419, 3.683, 18.072], [4.55, 5.86, 6.392], [1.617, 10.162, 14.003], [10.116, 6.56, 5.405], [7.469, 5.895, 6.086], [5.995, 3.833, 6.863], [8.076, 2.392, 7.32], [6.544, 0.537, 9.497], [4.241, 0.06, 14.622], [9.087, 5.544, 6.197], [9.425, 3.066, 11.493], [3.85, 4.76, 8.563], [8.524, 5.22, 14.944], [2.408, 1.958, 14.867], [6.04, 7.469, 10.542], [9.579, 0.146, 10.352], [6.465, 2.39, 7.345], [7.843, 2.962, 11.193], [0.266, 6.558, 9.94], [9.517, 6.111, 10.928], [6.333, 4.2, 19.761], [8.748, 8.604, 18.703], [4.551, 0.359, 21.475], [8.043, 1.621, 23.054], [2.815, 9.784, 19.631], [1.107, 3.674, 19.308], [5.585, 8.638, 14.479], [6.289, 2.772, 23.482], [5.432, 5.589, 17.001], [6.046, 7.534, 17.545], [9.789, 4.207, 21.951], [9.667, 8.344, 14.337], [4.55, 5.609, 21.469], [9.796, 0.331, 23.428], [1.039, 0.365, 21.47], [4.545, 6.869, 23.051], [7.713, 2.511, 14.217], [0.035, 2.02, 18.546], [9.798, 8.022, 23.481], [8.046, 8.337, 21.667], [4.548, 8.336, 21.662], [4.682, 8.468, 16.295], [6.365, 6.623, 19.402], [4.544, 1.621, 23.054], [1.256, 10.04, 17.424], [4.643, 5.484, 19.384], [6.898, 7.54, 15.439], [6.561, 2.769, 18.095], [5.774, 2.254, 16.342], [1.04, 1.622, 23.052], [4.076, 7.37, 18.565], [1.04, 3.089, 21.661], [1.042, 6.872, 23.047], [8.058, 6.813, 17.549], [6.573, 10.209, 15.593], [0.594, 9.377, 15.515], [6.299, 0.331, 23.425], [4.543, 3.083, 21.659], [2.792, 5.579, 23.413], [9.796, 9.459, 21.954], [8.039, 5.615, 21.47], [2.791, 4.202, 21.948], [8.04, 3.088, 21.663], [1.034, 5.612, 21.467], [9.187, 9.199, 16.757], [2.798, 4.608, 19.875], [8.214, 3.996, 17.777], [8.867, 6.983, 15.693], [4.126, 0.201, 17.507], [2.793, 8.019, 23.479], [2.399, 1.96, 19.5], [4.098, 0.942, 19.443], [9.802, 4.278, 19.891], [6.294, 5.58, 23.427], [9.396, 7.042, 19.635], [6.293, 8.021, 23.484], [3.104, 8.835, 17.517], [6.298, 9.455, 21.956], [8.051, 0.364, 21.472], [0.965, 0.39, 19.236], [8.178, 5.522, 19.305], [6.292, 4.206, 21.953], [9.988, 2.825, 15.571], [9.79, 2.773, 23.481], [2.793, 0.33, 23.421], [8.044, 6.869, 23.055], [2.792, 2.771, 23.479], [6.866, 9.11, 18.505], [9.903, 9.801, 19.782], [1.045, 8.339, 21.657], [9.789, 5.581, 23.423], [2.796, 9.455, 21.954], [9.52, 2.827, 17.266], [9.926, 4.59, 11.415], [3.291, 6.735, 12.699], [2.123, 8.244, 15.876], [4.79, 6.506, 13.937], [5.852, 8.879, 11.507], [0.583, 4.223, 17.443], [2.595, 3.63, 14.503], [1.446, 4.864, 14.898], [5.971, 1.409, 19.311], [9.297, 0.482, 14.804], [8.181, 0.122, 16.184], [8.204, 1.498, 17.282], [2.737, 5.497, 17.055], [5.134, 0.667, 16.074], [4.332, 8.54, 12.452], [0.19, 6.604, 16.475], [8.842, 8.71, 12.785], [4.089, 4.051, 15.308], [7.018, 8.827, 12.891], [6.803, 4.226, 14.774]]}, "run_times": ["melt and quench of 2 cells with the learned potential PET-MAD, 64 runs (165 atoms): 3,810 to 7,407 s each on 4 vCPUs (AMD EPYC).", "r²SCAN relaxation, 127 runs (165 atoms): 298 to 1,766 s each on 16 vCPUs (AMD EPYC, Intel Xeon).", "HSE06 single point, 4 runs (165 atoms): 636 to 881 s each on 16 vCPUs (AMD EPYC, Intel Xeon)."]}